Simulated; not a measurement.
{"formula": "CoPdAl2", "space_group": "P4/mmm", "property": "relaxed structure and formation energy", "method": {"name": "r²SCAN", "program": "dft", "known_error": "On magnetic metals in our tests, it missed measured formation enthalpies by 0.08 eV per atom and volumes by 2% on average. Its competing phases and elements may have used any of our builds. Put on one zero, their energies agreed within 0.13 meV per atom in nine of ten, but about one magnetic run in fifty ended in another state."}, "notes": ["A learned potential took the relaxation's first steps, and DFT finished it. No distortion of lower symmetry was looked for, except any that an order of spins or orbitals brings, so the crystal may be unstable against one.", "The hull is built from a list of measured and predicted phases of these elements, in the same method. Most of those were relaxed by a learned potential and then loosely by DFT, which in a few left the potential's cell as it was.", "In our tests the cohesive energies of 22 transition metals missed by 0.4 eV per atom on average, and a compound carries its elements' errors in proportion.", "The states at the Fermi level are averaged over about 0.1 eV.", "The formation energy is relative to ferromagnetic fcc Co (lower in r²SCAN than its usual form), fcc Pd (ferromagnetic in r²SCAN, unlike the real metal; the moments lower that metal by about 10 meV per Pd atom) and fcc Al.", "r²SCAN puts the magnetic metals Cr, Fe and Co too low in energy beside many of their compounds, so one that has been made can seem unstable, most of all where that element is among its competing phases. In our tests, the formation energies of CoSb, Co₂P, Zr₂Co, HfCo₂, FeGe, FeSi and Cr₃Si lay about 0.1 to 0.2 eV per atom above measured ones, but those of Pt's alloys with Cr or Fe (CrPt₃, FePt, FePt₃ and Fe₃Pt) lay about as far below.", "r²SCAN can give a metal moments that are too large, or that the real one lacks, and can choose the wrong order."], "values": {"formation_energy_eV_per_atom": -0.678, "energy_above_hull_meV_per_atom": 54, "cohesive_energy_eV_per_atom": 4.68, "band_gap_eV": 0.0, "states_at_fermi_level_per_eV_per_atom": 0.24, "unenhanced_sommerfeld_coefficient_mJ_per_K2_per_mol_of_atoms": 0.56, "density_g_per_cm3": 6.99, "volume_Å3_per_atom": 13.02, "magnetic_order": "ferromagnetic", "kind_of_order_is_decided_in_this_method": true, "net_moment_μB_per_formula_unit": 1.1, "dimensions_of_bonding": 3, "is_polar": false, "nearest_neighbours_Å": {"Co–Al": 2.57, "Pd–Al": 2.57}, "neighbours": {"Co": "8 Al at 2.57 Å, 4 Pd at 2.93 Å and 2 Co at 3.02 Å", "Pd": "8 Al at 2.57 Å, 4 Co at 2.93 Å and 2 Pd at 3.02 Å", "Al": "4 Co at 2.57 Å, 4 Pd at 2.57 Å and 6 Al (4 at 2.93 and 2 at 3.02 Å)"}, "lowest_mixture_of_other_formulas": [{"formula": "CoAl", "space_group": "Pm-3m", "share_of_atoms": 0.5, "formation_energy_eV_per_atom": -0.537, "structure_is_from": "the Materials Project"}, {"formula": "PdAl", "space_group": "P2_13", "share_of_atoms": 0.5, "formation_energy_eV_per_atom": -0.926, "structure_is_from": "the Materials Project"}], "energy_above_that_mixture_meV_per_atom": 54}, "structure": {"cell": {"a": 4.151, "c": 3.022}, "sites": [["Co", "1a", 0, 0, 0], ["Pd", "1c", 0.5, 0.5, 0], ["Al", "2e", 0, 0.5, 0.5]], "relaxed_in": "r²SCAN", "before_relaxation": {"source": "a calculated one from the Alexandria database", "space_group": "P4/mmm", "cell": {"a": 4.166, "c": 3.047}, "sites": [["Co", "1a", 0, 0, 0], ["Pd", "1c", 0.5, 0.5, 0], ["Al", "2e", 0, 0.5, 0.5]]}}, "notes_on_the_results": {"notes": ["Another structure of this formula, one built by analogy with a form of CoNiAl₂, in space group P4/mmm too but with its atoms arranged differently, lies 38 meV per atom below the crystal. That structure has a formation energy of −0.717 eV per atom and 12.9 Å³ per atom, and is listed with 4 atoms in its primitive cell. On its own mesh of k-points, that structure's gap is zero in r²SCAN."]}, "run_times": {"relaxation_and_ground_state": ["The learned potential PET-OMat, first guess at the structure, which DFT may not use (4 atoms): 5 s on 4 vCPUs (AMD EPYC).", "r²SCAN single point, 12 runs: from 6 s (4 atoms, 800 k-points, light settings) to 31 s (16 atoms, 200 k-points, spin-polarised, light settings) on 4 vCPUs (Intel Xeon), summing to 3.5 min.", "r²SCAN single point, 3 runs (spin-polarised): from 15 s (8 atoms, 900 k-points) to 49 s (8 atoms, 1,920 k-points) on 16 vCPUs (Intel Xeon), summing to 83 s.", "r²SCAN relaxation (4 atoms, 700 k-points, spin-polarised, 4 steps): 18 s on 4 vCPUs (Intel Xeon).", "r²SCAN relaxation, 3 runs (spin-polarised): from 17 s (4 atoms, 3,840 k-points, 5 steps) to 24 s (8 atoms, 360 k-points, 6 steps) on 16 vCPUs (Intel Xeon), summing to 62 s.", "r²SCAN single point with band energies (4 atoms, 3,840 k-points, bands at 354 k-points, spin-polarised): 11 s on 16 vCPUs (Intel Xeon).", "Together these used 57 vCPU-minutes."]}}